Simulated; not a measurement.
{"formula": "SrHI3O9", "space_group": "P2_1/c", "property": "relaxed structure and ground state", "method": {"name": "vdW-DF2", "program": "VASP 6.6.1", "in_general": "The crystal is relaxed with density functional theory in VASP, a plane-wave PAW code, using vdW-DF2, a nonlocal van der Waals functional, with spin. DFT starts from a learned potential's guess (PET-MAD or PET-OMat) where that lies near the starting structure, and from the starting structure too where the guess goes far. A few collinear magnetic orders are tried wherever a moment survives, and the relaxation keeps the starting symmetry unless such an order lowers it. All this is at 0 K, for perfectly ordered crystals, without zero-point energy, spin–orbit coupling or a Hubbard U. VASP gives the energies, forces and stresses, and our own optimiser moves the atoms and the cell, with the stress corrected for the finite cutoff."}, "structure": {"cell": {"a": 7.313, "b": 16.491, "c": 7.573, "beta": 92.3}, "sites": [["Sr", "4e", 0.2365, 0.0451, 0.3716], ["H", "4e", 0.0634, 0.6291, 0.8166], ["I", "4e", 0.1492, 0.2288, 0.0296], ["I", "4e", 0.2666, 0.5261, 0.3703], ["I", "4e", 0.3851, 0.6871, 0.8725], ["O", "4e", 0.1157, 0.5142, 0.1688], ["O", "4e", 0.1275, 0.1823, 0.2528], ["O", "4e", 0.1532, 0.1648, 0.6126], ["O", "4e", 0.1767, 0.053, 0.0163], ["O", "4e", 0.1842, 0.6103, 0.7748], ["O", "4e", 0.2257, 0.7441, 0.4796], ["O", "4e", 0.4053, 0.217, 0.0088], ["O", "4e", 0.4514, 0.6171, 0.0532], ["O", "4e", 0.4778, 0.0237, 0.7947]], "relaxed_in": "vdW-DF2", "starting_structure": "a calculated one from the Open Quantum Materials Database", "before_relaxation": {"space_group": "P2_1/c", "cell": {"a": 6.987, "b": 15.782, "c": 7.273, "beta": 93.35}, "sites": [["Sr", "4e", 0.2431, 0.0421, 0.3818], ["H", "4e", 0.044, 0.6308, 0.8079], ["I", "4e", 0.1469, 0.2299, 0.0326], ["I", "4e", 0.2676, 0.5269, 0.3857], ["I", "4e", 0.3812, 0.6879, 0.8569], ["O", "4e", 0.1152, 0.5178, 0.1747], ["O", "4e", 0.1366, 0.1853, 0.27], ["O", "4e", 0.1562, 0.1611, 0.6247], ["O", "4e", 0.1704, 0.0576, 0.0233], ["O", "4e", 0.1725, 0.6124, 0.7589], ["O", "4e", 0.215, 0.7399, 0.4627], ["O", "4e", 0.4126, 0.218, 0.0163], ["O", "4e", 0.4408, 0.6156, 0.046], ["O", "4e", 0.4823, 0.0265, 0.8063]]}}, "values": {"volume_Å3_per_atom": 16.3, "density_g_per_cm3": 4.46, "formation_energy_eV_per_atom": -0.96, "band_gap_eV": 2.99, "least_direct_gap_eV": 2.99, "magnetic_order": "none"}, "notes_on_the_results": {"notes": ["Relaxed SrHI₃O₉: space group P2_1/c, 56 atoms in the primitive cell, 16.30 Å³ per atom, 4.46 g/cm³", "Neighbours: Sr has 8 O at 2.55 to 2.77 Å [1 more O at 3.37 Å]. H has 1 O at 1.00 Å, and faces 1 O at 1.79 Å (O–H···O 179°). I1 and I2 have 3 O at 1.85 to 1.90 Å [IO₃ trigonal pyramid]. I3 has 4 O (2 at 1.84, 1 at 2.05 and 1 at 2.35 Å). O1 has 1 I at 1.86 Å and 2 Sr at 2.63 and 2.64 Å. O2, O4, O8 and O9 have 1 I at 1.84 to 1.87 Å and 1 Sr at 2.55 to 2.73 Å. O3 has 1 H at 1.79 Å on another atom, 1 I at 1.86 Å and 1 Sr at 2.77 Å. O5 has 1 H at 1.00 Å, 1 I at 2.05 Å and 1 Sr at 2.69 Å. O6 has 1 I at 1.84 Å. O7 has 2 I at 1.90 and 2.35 Å (122° apart).", "Formation energy: −0.960 eV per atom, from fcc Sr (space group Fm-3m), H₂ molecules, solid I₂ (space group Cmce) and O₂ molecules.", "Magnetism: no moments survive from a start with parallel spins.", "Band gap (vdW-DF2): 2.99 eV, direct, at the zone-boundary point k = (0.5, 0, 0). Here k is in the reciprocal axes of the conventional cell."]}, "run_times": {"this_calculation": ["The learned potential PET-MAD, first guess at the structure, which DFT may not use (56 atoms): 27 s on 4 vCPUs (AMD EPYC).", "VASP, vdW-DF2 single point, 2 runs (56 atoms): 9.8 min (8 k-points, spin-polarised, light settings) and 24 min (24 k-points) on 32 vCPUs (AMD EPYC).", "The learned potential PET-OMat, finite-difference Hessian to precondition DFT's relaxation (56 atoms): 17 s on 4 vCPUs (AMD EPYC).", "VASP, vdW-DF2 relaxation (56 atoms, 8 k-points, 9 steps): 42 min on 32 vCPUs (AMD EPYC).", "VASP, vdW-DF2 single point with band energies (56 atoms, 12 k-points, bands at 136 k-points): 52 min on 32 vCPUs (AMD EPYC).", "Together these used 68 vCPU-hours."]}}